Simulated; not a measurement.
{"formula": "Sr2GeO4", "space_group": "Fddd", "property": "point defect", "of": {"defect": "Ge vacancy"}, "method": {"name": "HSE06 supercell at one k-point, with the atoms held where r²SCAN left them after a search in PBEsol, and corrected for its size", "program": "VASP 6.6.1, with our DFT code for the band gap and the permittivities, and pydefect 0.10.1 for the correction", "known_error": "This sort of defect wasn't checked systematically, but donors' levels deeper than 0.1 eV were 0.3 eV from measured ones on average, and anion vacancies' 0.5 eV; it binds localised holes less deeply than our study in r²SCAN, by up to 2 eV in the widest gaps."}, "notes": ["Charges from +4 to −4 were calculated, in a supercell of 56 atoms whose images lie 10.5 Å apart. There, at one mean-value k-point, away from Γ, VASP relaxed 63 defect structures with PBEsol, and then, with r²SCAN, the best at each charge that the defect held. A relaxation stops, often at its first step in the second functional, once it is predicted to gain under 4 meV more in the first or 8 meV in the second, and that gain is counted. One that runs out of steps may have up to 50 meV left. The size correction (after Kumagai and Oba) uses a static permittivity of 7.5 to 9.4 by axis.", "Only the nearest neighbours are listed, so longer bonds may be left out.", "The remaining notes are on the crystal's structure and ground state.", "The gap in r²SCAN is typically 20 to 30% too narrow, by our tests."], "caution": "Some of these results are doubtful; see the notes after them.", "structure": {"origin_choice": 2, "cell": {"a": 6.574, "b": 10.463, "c": 13.05}, "sites": [["Sr", "16f", 0.125, 0.439, 0.125], ["Ge", "8a", 0.125, 0.125, 0.125], ["O", "32h", 0.0327, 0.2689, 0.4441]], "relaxed_in": "r²SCAN", "starting_structure": "a calculated one from the Alexandria database"}, "values": {"host_band_gap_eV": 5.23, "stable_charges": [3, 2, 1, 0, -2, -3, -4], "transition_levels": [{"charges": "+3/+2", "above_valence_band_eV": 0.07, "below_conduction_band_eV": 5.16}, {"charges": "+2/+1", "above_valence_band_eV": 1.5, "below_conduction_band_eV": 3.73}, {"charges": "+1/0", "above_valence_band_eV": 2.21, "below_conduction_band_eV": 3.02}, {"charges": "0/-2", "above_valence_band_eV": 3.34, "below_conduction_band_eV": 1.89}, {"charges": "-2/-3", "above_valence_band_eV": 4.11, "below_conduction_band_eV": 1.12}, {"charges": "-3/-4", "above_valence_band_eV": 4.15, "below_conduction_band_eV": 1.08}]}, "ground_state": {"method": "r²SCAN", "program": "our DFT code", "energy_above_hull_meV_per_atom": 22, "magnetic_order": "none"}, "notes_on_the_results": {"notes": ["VASP then ran HSE06 on eight of the defect's structures and on the perfect cell, with the atoms held. Those are the states that were stable in r²SCAN or might become so, and the hybrid hasn't tested any other charge. The valence-band top is the perfect cell's highest level, moved by r²SCAN's step from its k-point to the true top, and the gap of 5.2 eV is HSE06's by our DFT code.", "A hybrid can put a charge's structures and spins in another order than r²SCAN does, and tends to favour bonds between anions. So any other one that r²SCAN had relaxed was to be repeated too, if by r²SCAN's differences of energy it would come within 0.2 eV of being stable in HSE06, within 0.5 eV at a charge that HSE06 hadn't yet run, or within 0.8 eV where it has more such bonds than r²SCAN's choice. That added one run, at a charge of +2. For the charge of +2, a state with one more such bond lies 0.23 eV below the first one that HSE06 ran, and takes its place. r²SCAN had put it 0.08 eV above its own choice.", "As the Fermi level rises through the gap, the defect's charge goes from +3 to +2, then +1, then 0, then −2, then −3, then −4. (+3/+2) lies 0.07 eV above the valence-band top and 5.16 eV below the conduction-band bottom. (+2/+1) lies 1.50 eV above the valence-band top and 3.73 eV below the conduction-band bottom. (+1/0) lies 2.21 eV above the valence-band top and 3.02 eV below the conduction-band bottom. (0/−2) lies 3.34 eV above the valence-band top and 1.89 eV below the conduction-band bottom. It takes more than one electron at once (negative U), and there the charge −1 lies 0.22 eV higher. (−2/−3) lies 4.11 eV above the valence-band top and 1.12 eV below the conduction-band bottom. (−3/−4) lies 4.15 eV above the valence-band top and 1.08 eV below the conduction-band bottom.", "Counting from the valence-band top, the study from r²SCAN's energies, in the same gap, has (+3/+2) at 0.47 eV; (+2/+1) at 1.26 eV; (+1/0) at 2.30 eV; (0/−2) at 3.20 eV; (−2/−3) unsettled at 3.68 eV; (−3/−4) at 4.48 eV. That study's energy at a charge of −3 isn't plain r²SCAN's, whose self-interaction tends to spread a carrier. The trapped hole's energy is taken from its orbital, as calculated in the same structure without that carrier.", "At a charge of −4, its 4 nearest O (at first 1.77 Å away) move about 0.55 Å outwards. At a charge of −3, with one unpaired electron and 96% of the atoms' spin on two O, one O atom nearby moves 1.0 Å away from the site, and then has 4 Sr at 2.28 to 2.72 Å and 1 O at 2.76 Å, while one other O atom moves 1.0 Å away from the site. At a charge of −2, its 4 nearest O (at first 1.77 Å away) move by up to 0.9 Å outwards and 0.2 Å inwards, and two O have formed a bond of 1.53 Å. At a charge of 0, its 4 nearest O (at first 1.77 Å away) move about 0.15 Å inwards, and 4 atoms have between them formed 2 O–O bonds of 1.50 Å. At a charge of +1, with one unpaired electron and 98% of the atoms' spin on four O, its 4 nearest O (at first 1.77 Å away) move about 0.3 Å inwards, and 4 atoms have between them formed 2 O–O bonds of 1.41 Å. At a charge of +2, one O atom nearby moves 1.7 Å, into the empty site, and then has 2 O at 1.43 to 1.52 Å, while one other O atom moves 1.3 Å, and 4 atoms have between them formed 3 O–O bonds of 1.41 to 1.52 Å. At a charge of +3, with one unpaired electron and 97% of the atoms' spin on two O, one O atom nearby moves 1.7 Å, into the empty site, and then has 1 O at 1.30 Å, while one other O atom moves 1.3 Å, and 4 atoms have between them formed 2 O–O bonds of 1.30 Å.", "At a charge of +3, HSE06 leaves a force of 1.9 eV/Å, net of any in the perfect cell, on an atom, so that state might gain up to some tenths of an eV by relaxing. With self-interaction taken out, the study in r²SCAN traps a hole 4.48 eV from the valence-band top, at a charge of −3. Methods can differ by half an eV or more on such a carrier, even on one structure.", "At a charge of −2 at least one starting structure didn't settle, or rearranged the whole cell, and is left out. At a charge of −2 or above, the vacancy's holes can bond the anions around it in many ways. So further starting structures brought those anions together, or moved one towards the empty site. The most promising new structures, if any, were also relaxed in r²SCAN, and count where it finds them clearly lower. A still lower one isn't ruled out. That near the valence-band top, and at so high a charge, (+3/+2) may not lie in the gap at all, given the error of the correction for the cell's size.", "The charge −3 is stable by only 0.02 eV, which is within this method's error, so it may not be stable at all. In the study in r²SCAN, the last hole at a charge of +3 is bound hardly more deeply, if at all, than one that traps itself in the perfect crystal, which gains 0.73 eV with its self-interaction avoided. So it may belong or pass to the host, and that charge may not be stable. HSE06 often makes so wide a gap too narrow, by a few tenths of an eV or, in the widest, by over 2 eV, so levels may lie further from one edge or both than is given, and one just inside the true gap may be missed.", "The remaining notes are on the crystal's structure and ground state.", "The crystal lies 22 meV per atom above another structure of this formula, one from the Materials Project in space group Pna2_1."]}, "run_times": {"this_property": ["Our DFT code, r²SCAN single point (14 atoms, 45 k-points): 10 s on 4 vCPUs (AMD EPYC).", "Our DFT code, HSE06 single point with band energies (14 atoms, 3×3×3 k-mesh, bands at 2 k-points): 27 s on 16 vCPUs (AMD EPYC).", "Our DFT code, r²SCAN single point with band energies (14 atoms, 5×5×5 k-mesh, bands at 4 k-points): 11 s on 4 vCPUs (AMD EPYC).", "Our DFT code, r²SCAN DFPT Γ-point phonons, permittivity and Born charges with their ground state (14 atoms, 45 k-points, further k-points of its own for the field's response): 28 s on 16 vCPUs (AMD EPYC).", "pydefect, finite-size charge corrections, 71 runs: 1 to 4 s each on 4 vCPUs, summing to 2.5 min.", "Its runs, timed or not, include those on the perfect crystal, and the semilocal search for the defect's structures."]}}